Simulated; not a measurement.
{"formula": "Sr2BiSbO6", "space_group": "P2_1/c", "property": "Mössbauer parameters", "of": {"nucleus": "121Sb"}, "method": {"name": "r²SCAN", "program": "dft", "known_error": "In our tests its isomer shifts missed 16 measured ones by 0.5 mm/s on average, and its quadrupole couplings missed 83 measured ones of various elements, three of them Sb's, by 10% in the median."}, "notes": ["The parameters are for atoms at rest. Velocities are for the γ ray of 37.13 keV. The coupling is eQVzz, for the ground level's tabulated quadrupole moment Q of −543 mb (Stone, IAEA, INDC(NDS)-0833, 2021).", "The isomer shift is against InSb, from the density at the nucleus by a straight line that is fitted to the measured shifts of 16 sites. In our tests that line put InSb itself at +0.47 mm/s, and not at zero. How well it ranks similar crystals hasn't been tested.", "Spin–orbit coupling is left out, which can move the gradients at and beside Bi and Sb. In our tests it moved some heavy elements' by next to nothing, and Bi's in Bi₂Se₃ by over half.", "Where the asymmetry is near 1, the signs and Vzz's axis say little.", "The remaining notes are on the crystal's structure and ground state.", "With spin–orbit coupling a gap in r²SCAN is usually too narrow, so it needn't be nearer the real one than the gap without."], "caution": "The crystal's structure or ground state is in some doubt; see the notes after the results.", "values": {"sites": {"Sb": {"isomer_shift_mm_per_s": 7.6, "quadrupole_coupling_mm_per_s": 0.44, "Vzz_1e21_V_per_m2": 1.01, "asymmetry": 0.99}}}, "structure": {"cell": {"a": 5.867, "b": 5.999, "c": 10.189, "beta": 124.9}, "sites": [["Sr", "4e", 0.2614, 0.045, 0.7497], ["Bi", "2a", 0, 0, 0], ["Sb", "2d", 0.5, 0, 0.5], ["O", "4e", 0.1774, 0.0343, 0.2713], ["O", "4e", 0.2719, 0.6879, 0.0462], ["O", "4e", 0.3715, 0.2267, 0.0539]], "relaxed_in": "r²SCAN", "starting_structure": "a calculated one from the Alexandria database"}, "ground_state": {"method": "r²SCAN", "program": "dft", "energy_above_hull_meV_per_atom": 5, "magnetic_order": "none"}, "notes_on_the_results": {"notes": ["At Sb the asymmetry is so near 1 that the quadrupole coupling and Vzz have no sign.", "By Löwdin's projections, Sb's valence shell holds 0.97 s and 1.79 p electrons, of which the p orbital along the axis of Vzz holds 0.59 electrons, and the two across it 0.60 each on average. These counts move charge from anions to cations, so they compare only between sites with like neighbours, and to about 0.03 electron. In our tests an imbalance of under 0.2 electron followed the gradient poorly. In a few test crystals an s electron was worth about −19 mm/s of shift, and a p electron +1.", "The remaining notes are on the crystal's structure and ground state.", "Learned potentials relaxed some other structures of this formula and put them higher, and DFT didn't calculate them, so one may still be lower.", "Without spin–orbit coupling, a wide gap in r²SCAN of an oxide of Bi is typically within about 10% of the measured edge of absorption."]}, "run_times": {"this_property": ["r²SCAN single point with electric field gradients (20 atoms, 140 k-points): 9 s on 16 vCPUs (AMD EPYC).", "r²SCAN single point (20 atoms, 140 k-points): 16 s on 16 vCPUs (AMD EPYC).", "Together these used 6.7 vCPU-minutes."]}}